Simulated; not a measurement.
{"formula": "Sc2IrGa", "space_group": "Fm-3m", "property": "orbital make-up of the electronic states", "method": {"name": "r²SCAN, with Löwdin's projections of the states", "program": "our DFT code", "known_error": "In our tests on 61 crystals, our DFT code and VASP agreed within 0.05 eV on a centre and 1 point on a share nine times in ten, but another choice of orbitals often changes a share by 10 to 60% of itself, and typically moves a centre by 0.1 eV, or by 0.3 for an early metal's d and 0.7 for a metal's p."}, "notes": ["Our DFT code projects the states on free atoms' orbitals, made orthogonal by Löwdin's method, and our own script averages over energy, so counts and shares are approximate.", "A shell's centre is the mean energy of the middle 80% of its filled states, over all its element's atoms, and its marks are the means around their 10% and 90% points. Its count includes its share of the bonds, so a formally empty shell has one too.", "Energies are from the Fermi level, and states are counted down to −12 eV, or −17 for Sc 3d, Ga 4s and Ga 4p. A shell may have gaps between its marks, so its centre is a mean and needn't be a level. Weight in a distant band can pull a mark far out, and the centre too.", "Densities of states are of both spins, and are converged to about 5%, except beside narrow peaks and in dips. Those at the Fermi level are averaged over about 0.1 eV, so beside a steep edge they take in its tail.", "The rest of the states lies in shells that aren't named, such as most elements' outer s, or in no orbital, as between the atoms. Most metals' empty p shells aren't projected on, so their neighbours' counts and shares take in part of that weight.", "The d shell of Sc is wide enough to take in part of the neighbours' states, so its weight in the filled states and at the Fermi level can be too high.", "These states are calculated without spin–orbit coupling, which would split Ir 5d."], "structure": {"cell": {"a": 6.548}, "sites": [["Sc", "8c", 0.25, 0.25, 0.25], ["Ir", "4a", 0, 0, 0], ["Ga", "4b", 0.5, 0.5, 0.5]], "relaxed_in": "r²SCAN", "starting_structure": "a calculated one from the Alexandria database"}, "values": {"filled_shells": {"Sc 3d": {"electrons_per_atom": 1.9, "centre_eV": -2.49, "lower_mark_eV": -5.2, "upper_mark_eV": -0.5}, "Ir 5d": {"electrons_per_atom": 8.0, "centre_eV": -2.98, "lower_mark_eV": -3.8, "upper_mark_eV": -1.7}, "Ga 4s": {"electrons_per_atom": 1.3, "centre_eV": -6.94, "lower_mark_eV": -8.1, "upper_mark_eV": -2.6}, "Ga 4p": {"electrons_per_atom": 2.6, "centre_eV": -2.83, "lower_mark_eV": -5.0, "upper_mark_eV": -0.8}}, "states_at_the_fermi_level_per_eV_per_atom": 0.44, "mean_states_per_eV_per_atom_in_ranges_from_the_fermi_level": {"−1.5 to 0 eV": 0.49, "−0.3 to 0 eV": 0.43, "0 to 0.3 eV": 0.35, "0 to 1.5 eV": 0.96}, "shares_at_the_fermi_level_percent": {"Sc 3d": 48, "Ir 5d": 22, "Ga 4p": 15, "Ga 4s": 3, "the rest": 12}, "states_at_the_fermi_level_per_eV_per_atom_of_its_element": {"Sc 3d": 0.43, "Ir 5d": 0.39, "Ga 4s": 0.049, "Ga 4p": 0.26}}, "ground_state": {"method": "r²SCAN", "program": "our DFT code", "energy_above_hull_meV_per_atom": 39, "magnetic_order": "none"}, "notes_on_the_results": {"notes": ["Within 1.5 eV of the Fermi level the density of states, per eV and atom and averaged over about 0.1 eV, is highest (1.96) at +1.25 eV. Within 1.5 eV of the Fermi level it is lowest (0.29) at +0.25 eV.", "The remaining notes are on the crystal's structure and ground state.", "Another structure of this formula, one from OQMD in space group P4/mmm, lies 24 meV per atom below the crystal."]}, "run_times": {"this_property": ["Our DFT code, r²SCAN single point with density of states (4 atoms, 9×9×9 k-mesh, 17×17×17 k-mesh for the density of states): 6 s on 4 vCPUs (AMD EPYC)."]}}